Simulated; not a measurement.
{"material": "amorphous In₇₁Sn₁₈Al₁₁ oxide", "nominal_atomic_percent": {"Al": 4.25, "In": 27.41, "O": 61.39, "Sn": 6.95}, "how_its_cells_were_made": "The learned potential PET-MAD-S 1.6 cooled 6 melts of about 101 atoms (starting temperature 3200 to 3600 K) at 72 to 220 K/ps, with its pressure corrected to DFT's, to 45% of their starting temperature, and then to 300 K in a few ps. VASP, in r²SCAN+rVV10 without spin, then relaxed each glass's atoms and volume at 0 K. Springs kept the hot anions from pairing. So fast a quench leaves more disorder than a real glass has, and the composition may really crystallise or unmix.", "cell": "Number 4 of 6. One cell's values scatter about the glass's.", "atoms_in_the_cell": {"Al": 4, "In": 28, "O": 62, "Sn": 7}, "structure": {"method": "A learned potential's quench, last relaxed in r²SCAN+rVV10 by our DFT code.", "cubic_cell_side_angstrom": 10.837, "positions_angstrom": {"Al": [[10.56, 6.94, 2.02], [8.37, 5.3, 2.06], [9.98, 9.69, 0.29], [4.16, 7.41, 5.74]], "In": [[2.64, 5.34, 7.66], [10.74, 10.28, 3.84], [4.44, 8.07, 9.25], [1.97, 1.16, 1.27], [5.15, 10.13, 1.26], [10.38, 1.34, 8.85], [5.26, 2.62, 1.66], [3.52, 3.43, 4.61], [8.75, 9.17, 7.65], [10.45, 3.29, 3.01], [9.21, 6.96, 4.98], [4.63, 5.09, 10.36], [7.77, 3.57, 10.23], [10.02, 4.8, 7.36], [10.83, 4.07, 10.52], [3.11, 2.36, 9.3], [1.51, 1.88, 6.33], [5.14, 6.21, 2.69], [7.14, 3.87, 4.7], [7.45, 7.78, 10.44], [3.49, 10.61, 4.1], [1.2, 7.03, 9.98], [7.24, 0.31, 9.69], [2.42, 4.62, 1.73], [2.25, 8.48, 1.86], [1.15, 8.86, 6.62], [1.66, 5.98, 4.69], [4.76, 10.77, 7.23]], "O": [[0.71, 5.72, 0.77], [1.07, 2.66, 9.43], [6.57, 10.12, 2.97], [9.07, 3.93, 1.21], [3.72, 6.21, 1.17], [1.31, 10.34, 2.26], [5.86, 9.44, 10.17], [8.19, 7.29, 8.43], [5.23, 0.62, 5.27], [3.59, 1.76, 7.28], [9.24, 4.65, 9.31], [3.42, 9.45, 8.07], [5.95, 6.59, 9.63], [9.86, 1.24, 2.62], [3.96, 0.96, 2.13], [5.72, 1.32, 8.65], [10.36, 2.73, 7.14], [0.08, 8.22, 0.7], [8.71, 9.97, 1.51], [8.25, 0.15, 4.62], [1.17, 0.27, 7.76], [10.8, 6.02, 5.88], [4.3, 4.09, 2.83], [8.91, 0.41, 7.65], [1.54, 4.22, 3.58], [3.18, 6.41, 9.36], [6.7, 9.67, 7.09], [6.7, 4.2, 8.42], [9.79, 8.3, 3.26], [1.28, 7.07, 2.94], [9.94, 8.71, 6.05], [0.8, 5.41, 8.67], [2.57, 1.62, 4.53], [1.73, 9.56, 4.82], [0.29, 0.01, 10.47], [5.1, 6.85, 7.13], [6.81, 2.43, 3.11], [3.91, 6.35, 4.37], [8.67, 6.87, 1.2], [10.8, 0.9, 5.29], [9.77, 5.65, 3.13], [3.06, 0.57, 10.36], [4.01, 9.1, 2.65], [6.25, 4.22, 0.58], [6.56, 0.96, 0.84], [2.72, 8.67, 10.64], [3.57, 3.35, 0.3], [2.49, 7.13, 6.39], [7.03, 5.41, 3.2], [2.17, 4.04, 6.14], [4.14, 4.03, 8.51], [8.05, 5.5, 6.2], [6.27, 7.81, 1.53], [8.7, 1.75, 10.07], [0.7, 8.58, 8.64], [4.63, 9.03, 5.36], [7.35, 8.04, 4.52], [0.97, 2.97, 1.36], [8.71, 9.48, 9.84], [9.16, 3.23, 4.63], [7.26, 2.43, 6.34], [5.23, 3.99, 5.71]], "Sn": [[1.9, 10.09, 9.38], [7.91, 0.87, 2.55], [6.81, 6.06, 7.71], [7.84, 8.46, 2.59], [9.04, 1.6, 5.93], [5.55, 2.89, 7.35], [6.53, 9.89, 5.07]]}}, "density": {"method": "The volume that VASP's r²SCAN+rVV10 gave after the learned potential's quench.", "known_error": "It was 4% from the measured density (root mean square) in 45 oxide glasses and dense films.", "g_per_cm3": 6.71}, "thermal_conductivity": {"method": "Calculated by the harmonic theory of Allen and Feldman, in r²SCAN+rVV10 without spin, by our plane-wave PAW DFT code. That relaxed the cell's atoms again at its volume, to 0.003 eV/Å, and found its force constants by perturbation theory, at 500 eV and Γ. They were interpolated to 4×4×4 wavevectors, with the long-ranged forces of the Born charges. A mode's diffusivity sums its couplings to the others by the heat flux, and we gave that sum's delta function a Gaussian's standard deviation of 1.1 meV, which is four spacings of the lower half of the modes. The modes have Bose–Einstein statistics, and the structure is frozen at every temperature. Anharmonicity, the long free paths of sound waves, any electrons' heat and a film's interfaces are left out.", "known_error": "It usually reads low, and it failed its check on films. For about 55 bulk oxide glasses at room temperature, it gave a median 0.8 of the measured value, and 0.65 to 1.1 for eight in ten. About a quarter of those were measured as diffusivities, which we multiplied by our own heat capacities. For 19 oxide and nitride films the median was 0.8 too, but that range was 0.5 to 1.6, and it predicted the changes between one laboratory's films no better than assuming none. In–Zn and In–Ga–Zn oxides read 0.45 to 0.75, and no oxide of Hf or Zr could be checked. Other temperatures are nearly unchecked, and the cold values can be much lower still, as Si₃N₄'s was at 100 K.", "at_300_k_w_per_m_k": 0.796, "along_x_y_and_z_at_300_k_w_per_m_k": [0.823, 0.766, 0.8], "by_temperature_w_per_m_k": {"100 K": 0.432, "150 K": 0.576, "200 K": 0.677, "250 K": 0.747, "300 K": 0.796, "400 K": 0.855, "500 K": 0.887, "600 K": 0.905}}, "dielectric_response": {"method": "Perturbation theory in r²SCAN+rVV10 by our DFT code, on a shifted 2×2×2 mesh, with the ions' part from the harmonic modes at Γ. One soft mode can dominate that part in a cell.", "known_error": "These weren't themselves checked against measurements. In 356 oxide cells both constants were a median 2% above those of a method in VASP, whose static constant erred by about 25% against measured oxides. That one was 1.6 to 1.8 times too high for five of nine films with much La or Zr, and only 0.4 to 0.6 of the four highest measured constants, those of Nb₂O₅, SrTa₂O₆, LaLuO₃ and a bismuth borate.", "electronic_dielectric_constant": 4.38, "static_dielectric_constant": 17.3, "mean_born_charges_e": {"Al": 2.91, "In": 3.32, "O": -2.13, "Sn": 3.92}}, "notes_on_the_results": {"remarks": ["2 of the 6 melts showed Bragg peaks at first, and ended amorphous only when cooled again, faster."]}, "run_times": ["r²SCAN+rVV10 relaxation, perturbation theory with a field and Allen–Feldman sums in our DFT code (101 atoms): 718 s on 16 vCPUs (AMD EPYC)."]}